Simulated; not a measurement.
{"material": "amorphous In₁₈Ag₁₄Te₆₈", "family": "infrared chalcogenide glasses", "design": {"base": "Te", "second": "In", "second_percent": 18, "third": "Ag", "third_percent": 14, "fourth": null, "fourth_percent": 0}, "nominal_atomic_percent": {"Ag": 14.0, "In": 18.0, "Te": 68.0}, "method": "One cell of this glass, which learned potentials quenched from the melt and DFT then relaxed. One cell's values scatter about the glass's. The melts were cooled under a load, which was chosen to bring six trial glasses near their measured densities. So fast a quench leaves more disorder than a real glass has, and the composition may really crystallise or unmix. VASP then calculated the cells in r²SCAN+rVV10 at one k-point, without spin. A cell counts as relaxed if no force is over 0.15 eV/Å. A learned potential proposes how the ions follow a strain or a field, and directions in which it slides are pinned. That can leave one cell's modulus a fifth too high. The moduli are Voigt's averages, an upper bound. Neighbours are counted within 0.4 Å of the sum of their covalent radii but not across four-membered rings, and their means are over the atoms. The mean bond length averages each kind of bond's median. The formation energy is from the elements' crystals and molecules, whose runs had their own cutoff and k-meshes, with no correction. The electrons' responses are plain r²SCAN's. The spectrum is of independent electrons on a finer mesh, with the empty bands raised by HSE06's shift. Tauc's line is fitted where α is 100,000 to 400,000 per cm. The index is at 1550 nm, from that spectrum alone. The index leaves out the defects' absorption, below the Tauc gap or under 0.25 eV in r²SCAN. A nearly gapless cell's index can be a fifth from the others'.", "check_against_measurements": {"summary": "Against measurements on chalcogenide films and glasses, this method's mean error, and its root-mean-square error in a change, were: density 3% low and 4% (32 cases, and 1 with no value); Young's modulus 14% low and 20% (32 cases); index 7% high and 11% (18 cases); dielectric constant κ 4% high and 24% (8 cases, and 2 with no value); Tauc gap 22% low and 29% (27 cases). Over amorphous materials of all sorts, they were 1% high and 2% for 50 bond lengths, and 1% high and 13% for 53 coordination numbers. Between like materials the Tauc gap did no better than predicting no change. There were too few cases to judge dielectric constant κ. No formation energy or thermal conductivity was compared.", "properties": {"density": {"bar": "met", "least_change_taken_as_resolved": "10%"}, "Young's modulus": {"bar": "missed, with an error in a change of 20%, against a bar of 13% and 44% for predicting no change", "least_change_taken_as_resolved": "22%"}, "refractive index": {"bar": "missed, with an error in a change of 11%, against a bar of 3.5% and 22% for predicting no change", "least_change_taken_as_resolved": "13%"}, "mean bond length": {"bar": "missed, with an error in a change of 2.7% among films, against a bar of 2% and 22% for predicting no change", "least_change_taken_as_resolved": "4%"}, "mean coordination number": {"bar": "missed, with an error in a change of 13% (15% among films), against a bar of 10% and 69% for predicting no change", "least_change_taken_as_resolved": "17%"}}, "failed": {"Tauc gap, between like materials": "an error in a change of 29%, against a bar of 9% and 24% for predicting no change"}}, "atoms_in_the_cell": {"Ag": 14, "In": 18, "Te": 68}, "density_g_per_cm3": 6.147, "youngs_modulus_gpa": 25.638, "mean_coordination": 3.48, "mean_bond_length_angstrom": 2.85, "formation_energy_ev_per_atom": -0.121, "refractive_index": 4.396, "tauc_gap_ev": 0.686, "bulk_modulus_gpa": 20.963, "shear_modulus_gpa": 9.89, "hse06_gap_between_levels_at_gamma_ev": 0.626, "failures": ["It gave no response to a field. The electrons didn't reach self-consistency."], "structure_from_the_learned_potential": {"cubic_cell_side_angstrom": 14.692, "positions_angstrom": {"Ag": [[1.122, 5.35, 10.866], [7.767, 2.207, 0.738], [5.941, 11.128, 8.264], [7.476, 6.091, 10.009], [5.371, 13.653, 0.583], [10.725, 9.26, 11.287], [7.809, 0.805, 11.158], [9.894, 3.051, 13.674], [9.697, 6.563, 1.481], [7.863, 8.055, 3.108], [11.017, 0.262, 7.325], [4.94, 7.641, 10.084], [9.945, 7.605, 13.423], [10.803, 4.801, 3.945]], "In": [[6.449, 11.453, 4.242], [2.007, 12.574, 12.897], [5.49, 1.323, 3.423], [14.284, 6.786, 9.213], [2.769, 1.852, 10.67], [13.489, 9.713, 14.347], [13.046, 5.701, 14.653], [9.0, 11.827, 12.159], [12.84, 3.491, 6.588], [1.675, 7.475, 12.555], [2.203, 10.998, 5.852], [4.707, 9.934, 14.281], [13.596, 8.379, 5.969], [3.362, 13.32, 9.183], [11.021, 4.299, 10.482], [2.141, 1.697, 2.683], [5.449, 5.09, 5.972], [9.834, 11.827, 8.372]], "Te": [[14.412, 4.602, 4.484], [13.366, 9.486, 8.573], [5.289, 4.33, 10.271], [12.086, 13.046, 9.615], [12.61, 7.437, 12.487], [9.954, 1.812, 9.495], [8.491, 14.181, 13.618], [11.965, 11.623, 5.326], [9.284, 13.125, 5.963], [12.376, 0.713, 3.246], [10.828, 8.69, 2.759], [14.658, 14.649, 4.567], [11.814, 11.7, 12.077], [7.93, 5.172, 3.986], [2.3, 3.019, 5.23], [7.838, 9.261, 12.431], [7.579, 12.605, 1.935], [7.437, 8.817, 9.614], [6.919, 2.942, 12.917], [4.76, 1.333, 14.028], [3.59, 13.98, 2.775], [9.003, 5.251, 12.149], [10.507, 9.078, 8.587], [4.956, 2.228, 6.044], [11.121, 4.186, 1.23], [8.157, 0.768, 2.978], [13.27, 3.704, 12.014], [7.979, 5.521, 7.315], [13.998, 1.671, 8.387], [0.318, 14.17, 14.428], [4.507, 7.56, 12.823], [4.064, 9.741, 4.037], [3.77, 5.75, 8.372], [1.782, 7.419, 0.918], [8.428, 2.784, 7.175], [5.143, 0.668, 9.813], [3.022, 13.597, 6.404], [14.32, 2.63, 1.774], [1.429, 3.492, 8.718], [6.144, 13.256, 6.364], [11.773, 5.625, 8.151], [2.25, 9.235, 8.024], [7.994, 9.423, 5.469], [14.556, 10.465, 4.378], [2.528, 10.307, 1.372], [10.693, 2.228, 5.213], [11.363, 12.627, 1.681], [4.306, 3.195, 1.479], [3.71, 10.659, 10.003], [3.191, 4.184, 12.268], [11.171, 7.251, 5.194], [11.067, 0.542, 13.758], [7.693, 12.773, 9.88], [13.433, 13.484, 6.823], [3.707, 5.491, 3.748], [0.866, 6.448, 6.426], [1.135, 14.201, 10.684], [0.643, 10.171, 12.247], [5.482, 8.778, 6.524], [4.798, 12.317, 12.787], [5.291, 7.144, 2.091], [0.99, 4.582, 0.101], [12.419, 1.058, 11.278], [7.251, 5.256, 1.222], [13.752, 7.862, 1.846], [10.719, 10.372, 0.09], [7.222, 9.851, 0.88], [14.112, 12.198, 1.436]]}}, "structure_relaxed_by_dft": {"cubic_cell_side_angstrom": 14.903, "positions_angstrom": {"Ag": [[1.225, 5.498, 10.914], [7.583, 1.794, 0.624], [6.051, 11.108, 8.362], [7.441, 6.085, 10.42], [5.321, 13.874, 0.577], [11.442, 9.47, 11.318], [7.606, 1.287, 11.345], [9.577, 3.344, 14.209], [9.863, 6.659, 1.451], [8.192, 8.558, 2.859], [11.246, 0.304, 7.508], [5.0, 7.806, 10.286], [10.254, 7.883, 13.328], [11.107, 4.827, 4.103]], "In": [[6.492, 11.676, 4.211], [2.017, 12.741, 13.06], [5.572, 1.454, 3.518], [14.437, 6.778, 9.265], [2.748, 1.781, 10.765], [13.85, 9.854, 14.64], [13.152, 5.727, 0.014], [9.064, 12.013, 12.073], [13.05, 3.513, 6.732], [1.708, 7.618, 12.596], [2.261, 11.02, 5.858], [4.759, 10.059, 14.452], [13.741, 8.514, 5.971], [3.511, 13.41, 9.425], [11.036, 4.279, 10.634], [2.169, 1.847, 2.871], [5.658, 5.244, 6.001], [10.028, 11.846, 8.391]], "Te": [[14.659, 4.687, 4.666], [13.55, 9.528, 8.63], [5.265, 4.331, 10.359], [12.209, 13.236, 9.578], [12.948, 7.448, 12.668], [9.937, 1.767, 9.727], [8.348, 14.418, 13.472], [12.23, 11.928, 5.265], [9.735, 13.301, 6.018], [12.658, 0.738, 3.358], [11.111, 8.756, 2.668], [0.049, 0.03, 4.685], [11.898, 12.047, 12.167], [8.13, 5.204, 4.34], [2.421, 3.155, 5.446], [8.016, 9.397, 12.544], [7.61, 12.892, 1.922], [7.615, 8.776, 9.773], [6.814, 3.207, 13.292], [4.755, 1.489, 14.405], [3.655, 14.328, 2.841], [9.204, 5.434, 12.42], [10.638, 9.083, 8.763], [5.093, 2.346, 6.165], [11.272, 4.211, 1.387], [8.225, 0.776, 3.016], [13.206, 3.581, 12.274], [8.092, 5.442, 7.774], [14.136, 1.733, 8.604], [0.343, 14.327, 14.612], [4.574, 7.652, 13.012], [4.185, 9.83, 4.055], [3.894, 5.935, 8.498], [1.838, 7.375, 0.757], [8.63, 2.764, 7.346], [5.183, 0.738, 9.838], [3.073, 13.653, 6.554], [14.539, 2.706, 1.884], [1.354, 3.533, 8.885], [5.894, 13.364, 6.422], [11.933, 5.621, 8.293], [2.334, 9.305, 8.06], [8.121, 9.657, 5.394], [14.858, 10.52, 4.348], [2.583, 10.324, 1.342], [10.924, 2.234, 5.327], [11.695, 12.711, 1.62], [4.313, 3.421, 1.681], [3.785, 10.668, 10.074], [3.19, 4.155, 12.334], [11.319, 7.371, 5.16], [10.698, 0.781, 14.151], [7.815, 12.866, 9.734], [13.775, 13.59, 6.903], [3.728, 5.615, 3.842], [0.851, 6.592, 6.506], [1.144, 14.312, 10.769], [0.591, 10.374, 12.404], [5.654, 8.842, 6.47], [4.819, 12.507, 13.01], [5.528, 7.312, 2.361], [0.898, 4.598, 0.018], [12.408, 0.929, 11.891], [7.416, 5.397, 1.587], [14.068, 7.875, 1.832], [11.064, 10.481, 14.863], [7.345, 10.126, 0.696], [14.434, 12.365, 1.492]]}}, "run_times": ["melt and quench on the learned potential PET-MAD-S 1.6 (with VASP's single points, to correct its pressure), 6 runs (100 atoms): 2,745 to 2,847 s each on 4 vCPUs (Intel Xeon).", "r²SCAN+rVV10 relaxation in VASP, 6 runs (100 atoms): 591 to 1,296 s each on 16 vCPUs (AMD EPYC, Intel Xeon).", "a step, with no result, 4 runs: 149 to 7,457 s each on 16 vCPUs (AMD EPYC, Intel Xeon).", "r²SCAN+rVV10 elastic constants in VASP, 6 runs (100 atoms): 646 to 1,343 s each on 16 vCPUs (AMD EPYC).", "HSE06 levels in VASP, 4 runs (100 atoms): 225 to 340 s each on 16 vCPUs (AMD EPYC).", "r²SCAN optical spectrum in VASP, 4 runs (100 atoms): 577 to 772 s each on 16 vCPUs (AMD EPYC, Intel Xeon)."]}